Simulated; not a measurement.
{"formula": "SrRhCuZn", "space_group": "R3m", "property": "orbital make-up of the electronic states", "method": {"name": "r²SCAN, with Löwdin's projections of the states", "program": "our DFT code", "known_error": "In our tests on 61 crystals, our DFT code and VASP agreed within 0.05 eV on a centre and 1 point on a share nine times in ten, but another choice of orbitals often changes a share by 10 to 60% of itself, and typically moves a centre by 0.1 eV, or by 0.3 for an early metal's d and 0.7 for a metal's p."}, "notes": ["Our DFT code projects the states on free atoms' orbitals, made orthogonal by Löwdin's method, and our own script averages over energy, so counts and shares are approximate.", "A shell's centre is the mean energy of the middle 80% of its filled states, over all its element's atoms, and its marks are the means around their 10% and 90% points. Its count includes its share of the bonds, so a formally empty shell has one too.", "In our tests against measurement (in arXiv:1505.05245 and arXiv:2007.11150), r²SCAN put the d states of Zn and Cd 1.6 to 3.2 eV too high.", "Energies are from the Fermi level, and states are counted down to −12 eV, or −17 for Zn 3d. A shell may have gaps between its marks, so its centre is a mean and needn't be a level. Weight in a distant band can pull a mark far out, and the centre too.", "Densities of states are of both spins, and are converged to about 5%, except beside narrow peaks and in dips. Those at the Fermi level are averaged over about 0.1 eV, so beside a steep edge they take in its tail.", "The empty d shell of Sr is projected on for the shares, and not for the counts.", "The d shell of Sr is wide enough to take in part of the neighbours' states, so its weight at the Fermi level can be too high."], "caution": "Some of these results are doubtful; see the notes after them.", "structure": {"cell": {"a": 4.299, "c": 15.722}, "sites": [["Sr", "3a", 0, 0, 0], ["Rh", "3a", 0, 0, 0.1902], ["Cu", "3a", 0, 0, 0.813], ["Zn", "3a", 0, 0, 0.5044]], "relaxed_in": "r²SCAN", "starting_structure": "a calculated one from the Alexandria database"}, "values": {"filled_shells": {"Rh 4d": {"electrons_per_atom": 8.9, "centre_eV": -2.03, "lower_mark_eV": -3.9, "upper_mark_eV": -0.9}, "Cu 3d": {"electrons_per_atom": 9.8, "centre_eV": -3.04, "lower_mark_eV": -3.7, "upper_mark_eV": -1.8}, "Zn 3d": {"electrons_per_atom": 10.0, "centre_eV": -7.23, "lower_mark_eV": -7.4, "upper_mark_eV": -6.9}}, "states_at_the_fermi_level_per_eV_per_atom": 0.37, "mean_states_per_eV_per_atom_in_ranges_from_the_fermi_level": {"−1.5 to 0 eV": 0.76, "−0.3 to 0 eV": 0.37, "0 to 0.3 eV": 0.47, "0 to 1.5 eV": 0.48}, "shares_at_the_fermi_level_percent": {"Rh 4d": 32, "Sr 4d": 22, "Cu 3d": 5, "Zn 3d": 1, "the rest": 40}, "states_at_the_fermi_level_per_eV_per_atom_of_its_element": {"Sr 4d": 0.33, "Rh 4d": 0.49, "Cu 3d": 0.073, "Zn 3d": 0.013}}, "ground_state": {"method": "r²SCAN", "program": "our DFT code", "energy_above_hull_meV_per_atom": 12, "magnetic_order": "none"}, "notes_on_the_results": {"notes": ["Within 1.5 eV of the Fermi level the density of states, per eV and atom and averaged over about 0.1 eV, is highest (1.86) at the lower end of that range. Within 1.5 eV of the Fermi level it is lowest (0.36) at −0.05 eV.", "The rest of the states lies in shells that aren't named, such as most elements' outer s, or in no orbital, as between the atoms. At the Fermi level it is so large that the named shells are a poor description. Most metals' empty p shells aren't projected on, so their neighbours' counts and shares take in part of that weight."]}, "run_times": {"this_property": ["Our DFT code, r²SCAN single point with density of states, 2 runs (4 atoms, 10×10×10 k-mesh, 18×18×18 k-mesh for the density of states): 66 to 71 s each on 4 vCPUs (AMD EPYC).", "Of these, the runs added for the analysis of the shells (methods run: r²SCAN) used 4.7 vCPU-minutes.", "Of these, the runs added for the analysis of the Fermi level (methods run: r²SCAN) used 4.4 vCPU-minutes.", "A calculation may also rest on runs that weren't added for it."]}}